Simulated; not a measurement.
{"formula": "MgSn(BO3)2", "space_group": "R-3", "property": "infrared spectrum", "method": {"name": "r²SCAN, from the harmonic vibrations at Γ and the Born charges", "program": "dft", "known_error": "In our tests of r²SCAN on 200 measured infrared and Raman lines of 41 crystals, half of the frequencies were within 1.6% and nine in ten within 7%, soft ones worst, but no intensity was compared with a measurement."}, "notes": ["By symmetry, the optical modes are 4Ag + 4Eg, seen in Raman spectra alone; and 5Au + 5Eu, seen in infrared spectra alone.", "The lines are at their harmonic, transverse frequencies. Stability away from Γ wasn't calculated. Only some are described one by one, mostly the strongest. Intensities are areas, averaged over directions and for a mole of the formula as it's written. A relative one has the largest as 100, and is null where symmetry forbids the line. Brackets give the direction of the field that is absorbed. Only the main shares of the kinetic energy are given. A line with no motion named may still stretch bonds.", "The values leave out spin–orbit coupling.", "The remaining notes are on the crystal's structure and ground state.", "The gap in r²SCAN is typically 20 to 30% too narrow, by our tests."], "values": {"infrared_active_lines": 10, "strongest_line_cm-1": 1246, "its_intensity_km_per_mol": 5118, "total_intensity_km_per_mol": 8131, "highest_polar_longitudinal_frequency_cm-1": 1413, "lines": [{"frequency_cm-1": 218, "symmetry": "Eu (⊥ c)", "relative_intensity": 5, "raman_active": false, "kinetic_energy": "O 63%, Sn 26%"}, {"frequency_cm-1": 243, "symmetry": "Au (∥ c)", "relative_intensity": 7, "raman_active": false, "kinetic_energy": "O 66%, Sn 23%"}, {"frequency_cm-1": 296, "symmetry": "Eu (⊥ c)", "relative_intensity": 4, "raman_active": false, "kinetic_energy": "Mg 62%, O 25%"}, {"frequency_cm-1": 388, "symmetry": "Eu (⊥ c)", "relative_intensity": 22, "raman_active": false, "kinetic_energy": "O 58%, Mg 20%", "motion": "stretches Mg–O"}, {"frequency_cm-1": 443, "symmetry": "Au (∥ c)", "relative_intensity": 3, "raman_active": false, "kinetic_energy": "O 71%", "motion": "turns BO₃ groups"}, {"frequency_cm-1": 681, "symmetry": "Eu (⊥ c)", "relative_intensity": 5, "raman_active": false, "kinetic_energy": "O 91%", "motion": "bends BO₃ groups"}, {"frequency_cm-1": 717, "symmetry": "Au (∥ c)", "relative_intensity": 11, "raman_active": false, "kinetic_energy": "B 73%, O 27%", "motion": "bends BO₃ groups"}, {"frequency_cm-1": 1246, "symmetry": "Eu (⊥ c)", "relative_intensity": 100, "raman_active": false, "kinetic_energy": "B 74%, O 26%", "motion": "stretches B–O antisymmetrically"}, {"frequency_cm-1": 1247, "symmetry": "Eg", "relative_intensity": null, "raman_active": true, "kinetic_energy": "B 76%, O 24%", "motion": "stretches B–O antisymmetrically"}], "all_absorbing_lines_cm-1": [218, 243, 296, 339, 388, 443, 681, 717, 950, 1246], "their_relative_intensities": [5, 7, 4, 2, 22, 3, 5, 11, 0, 100]}, "structure": {"cell": {"a": 4.715, "c": 14.935}, "sites": [["Mg", "3a", 0, 0, 0], ["Sn", "3b", 0, 0, 0.5], ["B", "6c", 0, 0, 0.248], ["O", "18f", 0.0023, 0.2931, 0.2485]], "relaxed_in": "r²SCAN", "starting_structure": "a calculated one from the Materials Project"}, "ground_state": {"method": "r²SCAN", "program": "dft", "energy_above_hull_meV_per_atom": 0, "magnetic_order": "none"}, "notes_on_the_results": {"notes": ["The Born charges, as means over directions and each element's atoms, are 2.29 for Mg, 4.10 for Sn, 2.21 for B and −1.80 for O."]}, "run_times": {"this_property": ["r²SCAN DFPT Γ-point phonons, permittivity and Born charges with their ground state (10 atoms, 100 k-points, 144-point k-mesh for the field's response in a reduced basis): 56 s on 16 vCPUs (AMD EPYC)."]}}